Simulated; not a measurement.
{"formula": "MgRh2IrO6", "space_group": "R3", "property": "Mössbauer parameters", "of": {"nucleus": "193Ir"}, "method": {"name": "r²SCAN", "program": "dft", "known_error": "These runs use the DFT code's usual PAW data, as the ground state did."}, "notes": ["The hyperfine field rests on the calculated magnetic order, leaves out its orbital and dipolar parts, which can be as large, and isn't given as a value. It has hardly been tested at this nucleus, and may be several times off.", "Spin–orbit coupling is left out, which can move the gradients at and beside Ir. In our tests it moved some heavy elements' by next to nothing, and Bi's in Bi₂Se₃ by over half.", "The gradients are those of the magnetic state, whose order, uneven filling of the orbitals or slight distortion can give a site a gradient or an asymmetry that the structure's symmetry forbids.", "The gradient at Ir depends on how its open d shell is filled, which spin–orbit coupling, left out here, can change. In our tests on four salts of Fe with nearly degenerate d orbitals, the splittings were mostly 1.6 to 3 times too large.", "The remaining notes are on the crystal's structure and ground state.", "The magnetic orders were compared without spin–orbit coupling, which is strong on Ir, and can change which is lowest.", "r²SCAN can choose the wrong magnetic order, or give one to a crystal that really has none."], "caution": "The crystal's structure or ground state is in some doubt; see the notes after the results.", "values": {"sites": {"Ir": {"isomer_shift_mm_per_s": -1.18, "quadrupole_splitting_mm_per_s": 4.89, "Vzz_1e21_V_per_m2": 31.7, "asymmetry": 0, "Vzz_axis": "along c", "contact_hyperfine_field_T": null}}}, "structure": {"cell": {"a": 5.166, "c": 13.683}, "sites": [["Mg", "3a", 0, 0, 0], ["Rh", "3a", 0, 0, 0.2], ["Rh", "3a", 0, 0, 0.7048], ["Ir", "3a", 0, 0, 0.511], ["O", "9b", 0.0069, 0.3135, 0.1061], ["O", "9b", 0.0289, 0.6674, 0.2701]], "relaxed_in": "r²SCAN", "starting_structure": "a calculated one from the Alexandria database"}, "ground_state": {"method": "r²SCAN", "program": "dft", "energy_above_hull_meV_per_atom": 65, "magnetic_order": "antiferromagnetic"}, "notes_on_the_results": {"notes": ["The parameters are for atoms at rest. Velocities are for the γ ray of 73 keV. The splitting has the sign of eQVzz, for the ground level's tabulated quadrupole moment Q of +751 mb (Stone, IAEA, INDC(NDS)-0833, 2021).", "At Ir the calculation gives a contact hyperfine field of size 19.8 T.", "By Löwdin's projections in the DFT code, Ir's d orbitals hold 7.05 electrons, and dxy + dx²−y² − (dxz + dyz)/2 − dz² is +0.33, with z along the axis of Vzz. These counts move charge from anions to cations, so they compare only between sites with like neighbours, and to about 0.03 electron. A positive imbalance makes Vzz more positive, but uneven p orbitals, which aren't counted, often outweigh it.", "The isomer shift is against Ir metal, from the density at the nucleus by a straight line that is fitted to the measured shifts of 7 sites. So few sites make the known error itself unsure, and five of them are complex ions, which we calculated in salts of our own choice.", "The remaining notes are on the crystal's structure and ground state.", "Without a U, the gap in r²SCAN of a compound with moments on an open d shell can be several times too narrow.", "We don't give the band gap with spin–orbit coupling, which is in doubt."]}, "run_times": {"this_property": ["r²SCAN single point with electric field gradients (20 atoms, 500 k-points, spin-polarised): 52 s on 16 vCPUs (Intel Xeon).", "r²SCAN single point (20 atoms, 500 k-points, spin-polarised): 60 s on 16 vCPUs (AMD EPYC).", "Together these used 30 vCPU-minutes."]}}